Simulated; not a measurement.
{"formula": "Mg16VAl12", "space_group": "R3m", "property": "magnetic ground state among collinear orders", "method": {"name": "r²SCAN", "program": "dft", "known_error": "On metals of V to Ni other than oxides and halides in our tests, it told rightly whether a magnet has a net moment or is an antiferromagnet in 82 of 96, made strong magnets' net moments 14% too large on average, and gave moments to 13 of 22 that have no magnetic order. Its competing phases and elements may have used any of our builds. Put on one zero, their energies agreed within 0.13 meV per atom in nine of ten, but about one magnetic run in fifty ended in another state."}, "notes": ["The moments are spins alone, and a site's is that within a sphere whose radius is about 0.4 of its atom's shortest bond.", "Plain r²SCAN's moments in the antiferromagnetic metals that we tested were about right where the measured ones are large, but 1 to 2 μB too high where those are about 2 μB or less. Plain r²SCAN also gives moments, small or large, to many metals that have no magnetic order."], "caution": "Some of these results are doubtful; see the notes after them.", "values": {"magnetic_order": "antiferromagnetic", "kind_of_order_is_decided_in_this_method": true, "net_moment_μB_per_formula_unit": 0.0, "site_moments_μB": {"V": [2.68, -2.68]}, "list_of_orders": [{"order": "the ground state's order (spins opposed in 1/3 of the V–V pairs at 8.99 Å)", "energy_meV_per_magnetic_atom": -15.1}, {"order": "spins opposed in all of the V–V pairs at 8.99 Å", "energy_meV_per_magnetic_atom": -12.0}, {"order": "parallel spins", "energy_meV_per_magnetic_atom": 0}, {"order": "spins opposed in 2/3 of the V–V pairs at 8.99 Å", "energy_meV_per_magnetic_atom": 7.3}]}, "structure": {"cell": {"a": 14.616, "c": 9.14}, "sites": [["Mg", "3a", 0, 0, 0], ["Mg", "9b", 0.1004, 0.8996, 0.4965], ["Mg", "9b", 0.1166, 0.8834, 0.8893], ["Mg", "9b", 0.2015, 0.7985, 0.1194], ["Mg", "18c", 0.0386, 0.3605, 0.3647], ["V", "3a", 0, 0, 0.312], ["Al", "9b", 0.209, 0.791, 0.6079], ["Al", "9b", 0.2709, 0.7291, 0.3716], ["Al", "18c", 0.0011, 0.1824, 0.1879]], "relaxed_in": "r²SCAN", "starting_structure": "a calculated one from the Alexandria database"}, "ground_state": {"method": "r²SCAN", "program": "dft", "energy_above_hull_meV_per_atom": 59}, "notes_on_the_results": {"notes": ["By their coarse meshes of k-points, the list's energies can be several meV off.", "Spins are opposed in 1/3 of the V–V pairs at 8.97 Å and in all at 9.14 Å. The spins form alternating (101) layers, 7.4 Å apart. With its spins parallel, the net moment is 3.28 μB per formula unit, which counts the spin outside the spheres too.", "This is the lowest state found from five collinear starts. The list's distances and energies, per V, are from rougher runs with fewer k-points, on the structure relaxed from parallel spins. With the two compared states relaxed and with the full k-points, this state lies 38 meV per V below parallel spins. The list leaves out the state without moments, which lies at +766."]}}